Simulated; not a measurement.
{"formula": "V2CrAs4", "space_group": "C2/m", "property": "plasma frequency and Fermi velocity", "method": {"name": "r²SCAN", "program": "The DFT code and BoltzTraP2 26.3.1", "known_error": "In our tests on 28 metals, its plasma frequencies missed the measured ones by 13% in the median and were mostly too high, most of all in the magnets Fe and FeSn, at 1.7 and 2.6 times the measured."}, "notes": ["BoltzTraP2 interpolated the bands from 1334 irreducible k-points. The sums over the Fermi surface are at 300 K, without spin–orbit coupling. The plasma frequency is Drude's, unscreened. All electrons are taken to have one mean free path λ, which isn't calculated. Correlations that make electrons heavier are left out.", "These are the figures of the magnetic order that is given, and can change much with that order.", "The remaining notes are on the crystal's structure and ground state.", "r²SCAN puts the magnetic metals Cr, Fe and Co too low in energy beside many of their compounds, so one that has been made can seem unstable, most of all where that element is among its competing phases.", "r²SCAN can give a metal moments that are too large, or that the real one lacks, and can choose the wrong order."], "caution": "The crystal's structure or ground state is in some doubt; see the notes after the results.", "structure": {"cell": {"a": 13.142, "b": 3.455, "c": 5.974, "beta": 116.28}, "sites": [["V", "4i", 0.2521, 0, 0.249], ["Cr", "2a", 0, 0, 0], ["As", "4i", 0.1211, 0, 0.7844], ["As", "4i", 0.3796, 0, 0.7028]], "relaxed_in": "r²SCAN", "starting_structure": "a calculated one from the Alexandria database"}, "values": {"plasma_frequency_eV": 2.8, "rms_fermi_velocity_1e5_m_per_s": 3.51, "resistivity_times_mean_free_path_1e-16_ohm_m2": 23.9, "lowest_plasma_frequency_eV": 2.56, "highest_plasma_frequency_eV": 3.05, "resistivity_times_mean_free_path_along_best_axis_1e-16_ohm_m2": 20.1, "resistivity_times_mean_free_path_along_worst_axis_1e-16_ohm_m2": 28.7, "spin_polarisation_of_current_percent": -22}, "ground_state": {"method": "r²SCAN", "program": "dft", "energy_above_hull_meV_per_atom": 121, "magnetic_order": "ferromagnetic", "kind_of_order_is_decided_in_this_method": false}, "notes_on_the_results": {"notes": ["The plasma frequency is 3.05 eV at 17° from c, 2.78 along b and 2.56 at 17° from the normal to the bc plane, with a root mean square of 2.80.", "The resistivity times λ is 20.1 × 10⁻¹⁶ Ω m² at 14° from c, 24.3 along b and 28.7 at 14° from the normal to the bc plane, with a harmonic mean of 23.9.", "The mean plasma frequency is 1.75 eV for the majority spin and 2.19 eV for the minority spin, which add in squares. In these sums the two spins have 0.25 and 0.17 states per eV and atom, with root-mean-square velocities of 2.84 and 4.30 × 10⁵ m/s. With one relaxation time, the current's spin polarisation is 22%, in favour of the minority spin.", "The remaining notes are on the crystal's structure and ground state.", "The magnetic order is undecided, since the lowest states are too close to rank with confidence."]}, "run_times": {"this_property": ["r²SCAN single point with band energies, 6 runs (7 atoms, 960 k-points, spin-polarised): from 19 s (bands at 463 k-points) to 73 s (bands at 320 k-points) on 16 vCPUs, summing to 3.4 min.", "BoltzTraP2, band interpolation and Boltzmann transport, 3 runs (7 atoms): from 5 s (9 bands, 176 irreducible k-points) to 12 s (10 bands, 1,334 irreducible k-points) on 4 vCPUs (AMD EPYC), summing to 23 s.", "Together these used 56 vCPU-minutes."]}}